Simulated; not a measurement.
{"compound": "Ru(C12H12)", "formula": "C12H12Ru", "g_per_mol": 257.3, "ligands_with_charges_guessed_from_their_bond_lengths": {"C12H12": "c1c[cH-]c(CCc2ccc[cH-]2)c1, bound by 10 C in the start"}, "crystal": "This packing is hypothetical. The start is the measured structure of Fe(C12H12) (at 100 K, deuterated, Gilroy et al., 2012, doi:10.1039/c1sc00566a; COD 1515140), with its Fe replaced by Ru. A real crystal of the compound, if there is one, may pack or join in another way, which would probably make it less volatile. As it's used here, it's in Pbca and is made of molecules, with 8 C12H12Ru in a primitive cell.", "method": "Plane-wave PAW DFT in VASP 6.6.1, at 520 eV, without spin–orbit coupling. rev-vdW-DF2 relaxed the crystal, with its cell and in its starting symmetry unless a mode at Γ proved clearly unstable, and the free molecule. r²SCAN-D4, r²SCAN+rVV10 and, in all but the dearest crystals, PBE0-D4 are single points on those structures. The compound is taken to stay this crystal and to evaporate whole: melting, other crystal forms, the loss of a ligand and decomposition weren't calculated, so a value doesn't show that it can be sublimed. Each molecule is in a cube that keeps it over 9 Å from its images, with a dipole correction. The crystal's k-mesh is 2×2×1 for its energies, in a primitive cell of 7.6×12.3×19.6 Å, and repeats over at least 10.5 Å for its relaxation. PBE0's exact exchange is cut off at 7 Å in both phases. No larger or smaller molecule was tried in the vapour. Its vibrations weren't calculated, so it has no vapour pressure, and the crystal's stability is untested.", "known_errors": ["In a check against measurements, rev-vdW-DF2 met our marks for enthalpies and temperatures, but missed our mark for changes between like compounds. They're mostly halides, carbonyls, cyclopentadienyls and β-diketonates, with no amide or alkoxide. Some vibrations, single points and gases' shapes were redone after its first scores.", "On 69 measured crystals the enthalpy's mean error was 13% in rev-vdW-DF2, 13% in r²SCAN-D4, 19% in r²SCAN+rVV10 and 11% in PBE0-D4, with biases of +8%, +3%, +17% and +3%. Part of that is the measurements', as two of one compound differ by 13% on average, in the 39 that have several. In rev-vdW-DF2 the change between 92 like pairs was off by 14 kJ/mol (81% of its mean size), with the right sign in 40 of the 53 changes of 10 kJ/mol or more.", "On 29, the kelvins at which a measured pressure is reached were off by 8%, 12%, 8% and 12%, in that order of methods, and the pressures by a mean 1.0, 1.6, 1.0 and 1.7 powers of ten. For the 16 metal-organics, hypothetical packings included, log10 of the calculated pressure over the measured one averaged +1.2, +1.9, +0.1 and +2.4, and 9 M(acac)3's entropies of sublimation were 12 to 20% too high, which r²SCAN+rVV10's high enthalpies offset.", "Hypothetical packings were off by 24% in 25 enthalpies and 15% in 6 temperatures, in rev-vdW-DF2. The worst temperature, ZrBr4's, was off by -44%.", "A second DFT program, our DFT code, repeated 44 early crystals' static energies on the same structures. It differed by a mean 1.5% in r²SCAN+rVV10, but was always lower in rev-vdW-DF2: by 4 to 7% for compounds with carbon, and by up to 18% for halides.", "In small crystals, 680 eV (six tested) or finer grids (five) moved the static energies by 0.6% at most. Another 3 Å on the least vacuum and the mesh's least repeat (eleven) moved them by up to 0.3%, or 2% in SbI3. A larger cell for the vibrations moved six crystals' entropies by up to 1.6%, and their lowest optical modes by up to 7%, but in 39 whose first cell had forces of over 0.04 eV/Å it moved the entropy by up to 6%, and in 17 of those a low mode by 10 to 58%. ", "For a random 30 early molecules of over 35 atoms, a longer search of the gas's shapes, from another seed, gained at most 0.6 kJ/mol (0.3% of the static energy). "], "spin": {"net_unpaired_electrons": "0", "about": "No other spin of the crystal's own molecule was calculated."}, "sublimation": [{"change": "Ru(C12H12), crystal → Ru(C12H12), gas", "static_energy_kJ_per_mol": {"rev-vdW-DF2": 92.6, "r²SCAN-D4": 84.8, "r²SCAN+rVV10": 98.2, "PBE0-D4": 83.1, "range": "15.1 kJ/mol, 17% of their mean size"}, "enthalpy_at_298_K_kJ_per_mol_guessed_as_2RT_less": {"rev-vdW-DF2": 87.7, "r²SCAN-D4": 79.8, "r²SCAN+rVV10": 93.3, "PBE0-D4": 78.1, "range": "15.2 kJ/mol, 18% of their mean size"}}], "parts_of_the_first_static_energy_kJ_per_mol": {"parting_the_rigid_molecules_in_rev-vdW-DF2": 94.3, "their_relaxing_in_the_gas_in_rev-vdW-DF2": -1.6, "the_D4_term_of_r²SCAN-D4": 53.0, "the_D4_term_of_PBE0-D4": 87.1}, "in_rev-vdW-DF2": {"mean_bonds_Å": {"relaxed_crystal": {"Ru–C": 2.172}, "gas": {"Ru–C": 2.175}}, "crystal": {"density_g_per_cm3": 1.865, "short_contacts_between_molecules_Å": {"C···H": 2.6, "H···H": 2.26, "C···C": 3.57, "Ru···C": 3.9}, "space_group": "Pbca", "hall_symbol": "-P 2ac 2ab", "cell_Å_and_degrees": [7.594, 12.322, 19.588, 90.0, 90.0, 90.0], "fractional_sites": "Ru 0.4943 0.1181 0.8937; C 0.3915 0.3400 0.8543; C 0.4812 0.2905 0.7899; C 0.2419 0.0835 0.9470; C 0.3617 0.1298 0.9956; C 0.6641 0.0102 0.8287; C 0.7730 0.0756 0.8723; C 0.2200 0.1600 0.8917; C 0.4141 0.2343 0.9707; C 0.5578 0.0819 0.7881; C 0.7352 0.1879 0.8582; C 0.3310 0.2533 0.9051; C 0.5972 0.1930 0.8072; H 0.4886 0.3910 0.8812; H 0.2828 0.3947 0.8391; H 0.3790 0.2614 0.7544; H 0.5556 0.3544 0.7626; H 0.1771 0.0050 0.9520; H 0.4073 0.0904 0.0423; H 0.6644 0.9220 0.8255; H 0.8707 0.0465 0.9086; H 0.1391 0.1480 0.8464; H 0.5088 0.2886 0.9949; H 0.4581 0.0580 0.7509; H 0.7951 0.2568 0.8843"}, "gas": {"Ru(C12H12)": {"search": "The learned potential OrbMol-v2 relaxed 8 shaken starts, with any groups turned, and no other isomer tried. DFT relaxed the shape that it has in the crystal's start, and the potential's lowest. They ended within 0.3 kJ/mol.", "ligand_atoms_at_bonding_distance": "Ru has 10 C", "dipole_D": 1.18, "structure_Å": "Ru 0.023 0.258 -0.379; C 0.613 -1.131 2.144; C -0.846 -1.540 1.779; C 1.974 -0.294 -1.315; C 2.145 0.956 -0.638; C -2.030 0.358 -1.293; C -1.874 1.437 -0.365; C 1.532 -1.267 -0.349; C 1.805 0.761 0.742; C -1.814 -0.869 -0.583; C -1.566 0.875 0.925; C 1.386 -0.612 0.933; C -1.489 -0.564 0.795; H 0.584 -0.318 2.888; H 1.128 -1.978 2.632; H -0.833 -2.531 1.297; H -1.446 -1.651 2.701; H 2.185 -0.491 -2.363; H 2.503 1.882 -1.082; H -2.299 0.449 -2.343; H -2.010 2.494 -0.580; H 1.308 -2.312 -0.558; H 1.812 1.526 1.518; H -1.842 -1.870 -1.011; H -1.384 1.442 1.837"}}}, "run_times": ["r²SCAN single point on a molecule, to choose its spin, in VASP (25 atoms): 58 s on 16 vCPUs (Intel Xeon).", "rev-vdW-DF2 relaxation of a crystal and its cell in VASP (200 atoms): 3,216 s on 16 vCPUs (AMD EPYC).", "single points on a crystal, up to r²SCAN+rVV10, in VASP (200 atoms): 1,331 s on 16 vCPUs (AMD EPYC).", "single points on a crystal, up to PBE0, in VASP (200 atoms): 6,496 s on 16 vCPUs (AMD EPYC).", "rev-vdW-DF2 single point on a molecule in its crystal's shape, in VASP (25 atoms): 79 s on 16 vCPUs (AMD EPYC).", "a search of a molecule's shapes, with the learned potential OrbMol-v2 (25 atoms): 25 s on 8 vCPUs (AMD EPYC).", "rev-vdW-DF2 relaxation of a molecule in VASP, 2 runs (25 atoms): 392 to 552 s each on 16 vCPUs (Intel Xeon).", "single points on a molecule, up to r²SCAN+rVV10, in VASP (25 atoms): 221 s on 16 vCPUs (AMD EPYC).", "single points on a molecule, up to PBE0, in VASP (25 atoms): 166 s on 16 vCPUs (AMD EPYC)."]}